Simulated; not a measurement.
{"formula": "SrCu2CdF8", "space_group": "I-4", "property": "relaxed structure and formation energy", "method": {"name": "r²SCAN", "program": "dft", "known_error": "On oxides and halides in our tests, it missed measured formation enthalpies by 0.07 eV per atom and volumes by 1% on average. Its competing phases and elements may have used any of our builds. Put on one zero, their energies agreed within 0.13 meV per atom in nine of ten, but about one magnetic run in fifty ended in another state."}, "notes": ["A learned potential took the relaxation's first steps, and DFT finished it. No distortion of lower symmetry was looked for, except any that an order of spins or orbitals brings, so the crystal may be unstable against one.", "The hull is built from a list of measured and predicted phases of these elements, in the same method. Most of those were relaxed by a learned potential and then loosely by DFT, which in a few left the potential's cell as it was.", "In our tests the cohesive energies of 22 transition metals missed by 0.4 eV per atom on average, and a compound carries its elements' errors in proportion.", "A label such as Cu1 counts that element's sites, in the structure's order.", "The formation energy is relative to fcc Sr (ferromagnetic in r²SCAN, unlike the real metal; the moments lower that metal by about 8 meV per Sr atom), fcc Cu, hcp Cd and F₂ molecules.", "Our list of phases has no other structure of this formula, so none was compared.", "r²SCAN can choose the wrong magnetic order, or give one to a crystal that really has none."], "caution": "Some of these results are doubtful; see the notes after them.", "values": {"formation_energy_eV_per_atom": -2.533, "energy_above_hull_meV_per_atom": 82, "cohesive_energy_eV_per_atom": 4.01, "band_gap_eV": 1.76, "gap_is_direct": false, "least_direct_gap_eV": 1.95, "density_g_per_cm3": 4.97, "volume_Å3_per_atom": 13.33, "magnetic_order": "ferrimagnetic", "kind_of_order_is_decided_in_this_method": true, "net_moment_μB_per_formula_unit": 0.0, "dimensions_of_bonding": 3, "is_polar": false, "nearest_neighbours_Å": {"Cu–F": 1.89, "Cd–F": 2.29, "Sr–F": 2.43}, "neighbours": {"Sr": "8 F (4 at 2.43 and 4 at 2.54 Å) [SrF₈ triangular dodecahedron]", "Cu1": "4 F at 1.89 Å [CuF₄, with angles of 96 and 142°]", "Cu2": "4 F at 1.89 Å [CuF₄, with angles of 95 and 146°]", "Cd": "8 F (4 at 2.29 and 4 at 2.40 Å) [CdF₈ triangular dodecahedron]", "F1": "1 Cu at 1.89 Å, 1 Cd at 2.40 Å and 1 Sr at 2.43 Å", "F2": "1 Cu at 1.89 Å, 1 Cd at 2.29 Å and 1 Sr at 2.54 Å"}, "shortest_distances_of_other_pairs_Å": {"Sr–Cu": 3.81, "Sr–Cd": 3.81, "Cu–Cu": 3.81, "Cu–Cd": 3.81}, "lowest_mixture_of_other_formulas": [{"formula": "CuCdF4", "space_group": "I4/mcm", "share_of_atoms": 0.5, "formation_energy_eV_per_atom": -2.175, "structure_is_from": "the Materials Project"}, {"formula": "SrCuF4", "space_group": "I4/mcm", "share_of_atoms": 0.5, "formation_energy_eV_per_atom": -3.055, "structure_is_from": "the Materials Project"}], "energy_above_that_mixture_meV_per_atom": 82}, "structure": {"cell": {"a": 5.526, "c": 10.478}, "sites": [["Sr", "2a", 0, 0, 0], ["Cu", "2b", 0, 0, 0.5], ["Cu", "2c", 0, 0.5, 0.25], ["Cd", "2d", 0, 0.5, 0.75], ["F", "8g", 0.1274, 0.2964, 0.5588], ["F", "8g", 0.1586, 0.7868, 0.1977]], "relaxed_in": "r²SCAN", "before_relaxation": {"source": "a calculated one from the Alexandria database", "space_group": "I-4", "cell": {"a": 5.585, "c": 10.807}, "sites": [["Sr", "2a", 0, 0, 0], ["Cu", "2b", 0, 0, 0.5], ["Cu", "2c", 0, 0.5, 0.25], ["Cd", "2d", 0, 0.5, 0.75], ["F", "8g", 0.1308, 0.2941, 0.5594], ["F", "8g", 0.1591, 0.7876, 0.1961]]}}, "notes_on_the_results": {"notes": ["Through its 8 F, Sr shares edges with 4 Cd, and corners with 8 Cu. Through its 4 F, each Cu shares corners with 4 Sr and 4 Cd. Through its 8 F, Cd shares edges with 4 Sr, and corners with 8 Cu.", "Its opposed Cu moments are equal, as in an antiferromagnet, and it counts as ferrimagnetic only because no symmetry relates their sites.", "The band gap runs from the top of the valence bands at Γ in the spin of the negative moments to the bottom of the conduction bands at the zone-boundary point k = (0.5, 0.5, 0) in the other. The least direct gap within one spin lies at the zone-boundary point k = (0, 0, 1). Here k is in the reciprocal axes of the conventional cell.", "Without a U, the gap in r²SCAN of a compound with moments on an open d shell can be several times too narrow."]}, "run_times": {"relaxation_and_ground_state": ["The learned potential PET-MAD, first guess at the structure, which DFT may not use (12 atoms): 20 s on 4 vCPUs (Intel Xeon).", "r²SCAN single point, 8 runs: from 10 s (12 atoms, 4×4×4 k-mesh, light settings) to 63 s (12 atoms, 256 k-points, spin-polarised) on 4 vCPUs (Intel Xeon), summing to 4.1 min.", "r²SCAN single point, 5 runs (spin-polarised): from 11 s (24 atoms, 32 k-points, light settings) to 62 s (24 atoms, 128 k-points) on 16 vCPUs (Intel Xeon), summing to 2.5 min.", "r²SCAN relaxation (12 atoms, 4×4×4 k-mesh, spin-polarised, 5 steps): 21 s on 16 vCPUs (Intel Xeon).", "r²SCAN single point with band energies, 2 runs (12 atoms, 256 k-points, spin-polarised): 22 s (bands at 11 k-points) and 56 s (bands at 80 k-points) on 16 vCPUs (Intel Xeon).", "Together these used 83 vCPU-minutes."]}}